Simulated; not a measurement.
{"material": "amorphous Ni₅₅Zr₃₂Nb₁₃", "family": "amorphous metals", "design": {"base": "Ni", "second": "Nb", "second_percent": 13, "third": "Zr", "third_percent": 32, "fourth": null, "fourth_percent": 0}, "nominal_atomic_percent": {"Nb": 13.0, "Ni": 55.0, "Zr": 32.0}, "method": "The learned potential PET-MAD-S 1.6 cooled 6 melts of about 100 atoms (starting temperature 1800 to 2100 K) at 14 to 17 K/ps, with its pressure corrected to DFT's, to 45% of their starting temperature, and then to 300 K in a few ps. r²SCAN then relaxed each glass's atoms and volume at 0 K. So fast a quench leaves more disorder than a real glass has, and the composition may really crystallise or unmix. VASP then calculated the cells in r²SCAN at one k-point, without spin. A cell counts as relaxed if no force is over 0.15 eV/Å. For the moduli, our DFT code relaxed the atoms of each cell further, to a tolerance of 0.01 eV/Å, in r²SCAN at one k-point, at VASP's volume and with spin treated as in VASP. In the cells that gave moduli, atoms moved by up to 0.49 Å, so some of the moduli are of a slightly different structure from the other values'. Our DFT code then relaxed the atoms again under each of six strains, at ±1%. A cell gives no moduli if an atom then moves by over 0.15 Å. The cells that stay elastic may be stiffer than the others. One k-point is coarse for a metal, so a finer mesh could move the moduli either way. The moduli are Voigt's averages, an upper bound. Neighbours are counted within the mean of their solid-angle shells, and their means are over the atoms. The mean bond length averages each kind of bond's median. In the list of neighbours alone, the pairs of Nb and Zr with any metal are instead counted up to the first minimum in each pair's radial distribution function, pooled over our metallic glasses: 3.90 Å for Nb–Nb, 3.58 Å for Nb–Ni, 4.14 Å for Nb–Zr, 3.74 Å for Ni–Zr and 4.18 Å for Zr–Zr. Those minima are broad, and cutoffs that were 0.1 Å shorter would lower the count around Nb by 1% and Zr by 2%. The longest of those pairs needn't touch. The solid-angle shells leave out a large atom's furthest neighbours, so the mean coordination number is under this list's average of 13.3, and the mean bond length is shorter than it would be over this list's pairs. Counts up to those minima weren't in the check against measurements. The formation energy is from the elements' crystals and molecules, whose runs had their own cutoff and k-meshes, with no correction.", "check_against_measurements": {"summary": "Against measurements on amorphous metals, this method's mean error, and its root-mean-square error in a change, were: density 3% high and 9% (31 cases); Young's modulus 9% low and 17% (58 cases, and 2 with no value). Over amorphous materials of all sorts, they were 1% high and 2% for 50 bond lengths, and 1% high and 13% for 53 coordination numbers. No formation energy or thermal conductivity was compared. Magnetisations were compared almost only for alloys rich in Fe, Co and Ni. The spins start parallel, so a dilute alloy can keep a moment here and really be no ferromagnet, as Co₄₅Y₅₅ did, with 0.12 T. Moduli for which DFT relaxed the atoms under strain, as here, weren't compared with measurements. In those that were, a learned potential proposed how the atoms shift, which relaxes them less fully, and so gives stiffer values. So this record's method is probably further below measured moduli, on average, than that comparison shows.", "properties": {"density": {"bar": "missed, with an error in a change of 9%, against a bar of 5.5% and 80% for predicting no change", "least_change_taken_as_resolved": "10%"}, "Young's modulus": {"bar": "unchecked", "least_change_taken_as_resolved": "22%"}}}, "density_g_per_cm3": {"mean": 7.999, "standard_error": 0.015, "cells": 6}, "youngs_modulus_gpa": {"mean": 89.617, "standard_error": 1.822, "cells": 4}, "mean_coordination": {"mean": 12.03, "standard_error": 0.061, "cells": 6}, "mean_bond_length_angstrom": {"mean": 2.79, "standard_error": 0.004, "cells": 6}, "formation_energy_ev_per_atom": {"mean": -0.265, "standard_error": 0.002, "cells": 6}, "reuss_lower_bound_on_youngs_modulus_gpa": 80.653, "neighbours": {"Nb": {"Nb": {"number": 2.128, "median_distance_angstrom": 3.002}, "Ni": {"number": 7.128, "median_distance_angstrom": 2.643}, "Zr": {"number": 5.513, "median_distance_angstrom": 3.235}}, "Ni": {"Nb": {"number": 1.69, "median_distance_angstrom": 2.643}, "Ni": {"number": 4.438, "median_distance_angstrom": 2.583}, "Zr": {"number": 4.988, "median_distance_angstrom": 2.748}}, "Zr": {"Nb": {"number": 2.251, "median_distance_angstrom": 3.235}, "Ni": {"number": 8.592, "median_distance_angstrom": 2.748}, "Zr": {"number": 5.644, "median_distance_angstrom": 3.365}}}, "notes_on_the_results": {"remarks": ["Cell 3 gave no elastic constants. An atom moved by over 0.15 Å under a strain of 1%, which doesn't count as elastic.", "Cell 5 gave no elastic constants. An atom moved by over 0.15 Å under a strain of 1%, which doesn't count as elastic."]}, "run_times": ["tight r²SCAN relaxation in our DFT code, 6 runs (96 to 102 atoms): 32 to 66 s each on 16 vCPUs (AMD EPYC, Intel Xeon).", "r²SCAN relaxations in our DFT code at a strain of each sign, 32 runs (96 to 102 atoms): 63 to 297 s each on 16 vCPUs (AMD EPYC, Intel Xeon)."]}